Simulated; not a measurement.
{"formula": "C5H16NO5P", "space_group": "P-1", "property": "Bader charges", "method": {"name": "r²SCAN+rVV10, with Bader's analysis of the density", "program": "our DFT code", "known_error": "In our tests on over 100 crystals, our DFT code's and VASP's mean charges of an element differed by 0.01 e in the median, and by about 0.3 e at most, in perchlorates, where our DFT code's match a calculation with all the electrons."}, "notes": ["Sites are numbered by element in the order of the structure's list, and are given only where an element's atoms differ by 0.05 e or more.", "A Bader charge is not an oxidation state: in a salt it's usually smaller, and in an alloy it also counts how the atoms share the space.", "Our own script averages the atoms' charges, and gives any maximum of the density on a bond between two like atoms of a non-metal or metalloid to those atoms.", "The remaining notes are on the crystal's structure and ground state.", "In a crystal of molecules, the gap in r²SCAN+rVV10 was typically 35 to 45% narrower than by G₀W₀ in our tests."], "structure": {"cell": {"a": 6.784, "b": 7.717, "c": 9.248, "alpha": 83.75, "beta": 71.42, "gamma": 74.46}, "sites": [["C", "2i", -0.0128, 0.3333, 0.1534], ["C", "2i", 0.0924, 0.2097, 0.3826], ["C", "2i", 0.1165, 0.1685, 0.0587], ["C", "2i", 0.2082, 0.5279, 0.6025], ["C", "2i", 0.2451, 0.823, 0.6421], ["H", "2i", 0.0242, 0.068, 0.0755], ["H", "2i", 0.0305, 0.2026, 0.5068], ["H", "2i", 0.0631, 0.2297, 0.8537], ["H", "2i", 0.0861, 0.4283, 0.1394], ["H", "2i", 0.0973, 0.4411, 0.6325], ["H", "2i", 0.158, 0.9552, 0.6884], ["H", "2i", 0.1548, 0.6008, 0.8814], ["H", "2i", 0.1675, 0.0761, 0.336], ["H", "2i", 0.206, 0.2943, 0.3457], ["H", "2i", 0.2625, 0.552, 0.4796], ["H", "2i", 0.3103, 0.8326, 0.5183], ["H", "2i", 0.2641, 0.1058, 0.0875], ["H", "2i", 0.3717, 0.7601, 0.6934], ["H", "2i", 0.3436, 0.4695, 0.6463], ["H", "2i", 0.4705, 0.6439, 0.9242], ["H", "2i", 0.4155, 0.1937, 0.8118], ["P", "2i", 0.3271, 0.6989, 0.1708], ["O", "2i", 0.0877, 0.7638, 0.242], ["O", "2i", 0.1757, 0.2276, 0.904], ["O", "2i", 0.3904, 0.7495, -0.0054], ["O", "2i", 0.4274, 0.8178, 0.2437], ["O", "2i", 0.4211, 0.5007, 0.1956], ["N", "2i", 0.0924, 0.7044, 0.6775]], "relaxed_in": "r²SCAN+rVV10", "starting_structure": "a measured one from the Crystallography Open Database"}, "values": {"mean_charges_e": {"C": 0.28, "H": 0.19, "P": 3.86, "O": -1.46, "N": -1.04}, "charges_of_unlike_sites_e": {"C1": 0.25, "C2": 0.19, "C3": 0.53, "C4": 0.21, "C5": 0.21, "H1": 0.04, "H2": 0.11, "H3": 0.66, "H4": 0.07, "H5": 0.11, "H6": 0.1, "H7": 0.08, "H8": 0.1, "H9": 0.09, "H10": 0.08, "H11": 0.09, "H12": 0.06, "H13": 0.09, "H14": 0.09, "H15": 0.67, "H16": 0.66, "O1": -1.55, "O2": -1.22, "O3": -1.49, "O4": -1.48, "O5": -1.56}, "mean_basin_volumes_Å3": {"C": 8.5, "H": 4.7, "P": 2.9, "O": 16.8, "N": 7.3}}, "ground_state": {"method": "r²SCAN+rVV10", "program": "our DFT code", "energy_above_hull_meV_per_atom": 108, "magnetic_order": "none"}, "notes_on_the_results": {"notes": ["The basins leave out 4% of the cell, where the density is under 0.001 electrons per bohr³.", "The remaining notes are on the crystal's structure and ground state.", "Its volume ends 7% smaller and its cell's b ends 7% shorter than in the measured structure from which it began. The calculation leaves out thermal and zero-point expansion."]}, "run_times": {"this_property": ["Our DFT code, r²SCAN+rVV10 single point with Bader charges (56 atoms, 100 k-points): 36 s on 16 vCPUs (AMD EPYC)."]}}